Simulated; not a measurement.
{"series": "A molecule breaks one of a surface atom's bonds (the etchant: HF; the proton's relay: none; the surface: Si(100)-(2×1), with one H on each dimer atom; the site: 1; the atom's end groups: F; the atom's bonds to the solid: 3; the kind of bond: one to the solid)", "what_changes": "the atom's replaced neighbours, and where an atom has unlike bonds the one that breaks", "about": "These values are gathered from the members' own records, and the series may have further members that aren't given here. A pair of members is compared in the methods that have both. The methods disagree on it if two put it in opposite orders, each by more than any stated margin, and it's otherwise too close to tell if one is within that margin. Signs are counted likewise. A percentage is null where the mean size is within the margin. Agreement between methods doesn't show that they're right.", "quantities": [{"quantity": "the barrier from the lowest earlier minimum on the surface to the saddle, in eV", "methods_and_checks": [{"for": ["1 Ge, bond to *Ge (a back bond)", "1 Ge, bond to *Si (a back bond)", "1 Ge, bond to *SiH (a dimer bond)", "2 Ge, bond to *Ge (a back bond)", "2 Ge, bond to *SiH (a dimer bond)", "none, bond to *Si (a back bond)", "none, bond to *SiH (a dimer bond)"], "about": "Plane-wave PAW DFT on slabs in the DFT code, with no zero-point terms. A learned potential proposed the structures, r²SCAN+rVV10 converged them, and any other method is a single point on those. Where 17 saddles from the same search were set against experiments, mostly for small molecules on silicon and metals, r²SCAN+rVV10's energy from the gas was off by 0.38 eV on average (70% of their mean size), and too low in 16. Against seven measured activation energies of eliminations from silanes, halodisilanes and germanes in the gas, r²SCAN+rVV10 with zero-point terms was off by 0.18 eV on average (8%), and missed our mark on the changes between like reactions (0.28 eV off, or about 100% of their mean size). On those molecules ωB97M-V (7%) and CCSD(T) (5%) met our marks. The highest step of one atom's removal didn't predict the measured activation energies of eight whole etches of Si and SiO₂, and missed our mark. Three of those, all by halogens or their atoms, had a stage for which no path to a stable product was found, and the other five were off by 0.8 eV on average (about 80%). RPBE has no dispersion term, so can put a state that dispersion binds, as it does a large adsorbed molecule, far too high. The methods' agreement is therefore also counted without it. A value “on a cluster” is a hybrid's on the slab, corrected to the named method on a cluster that is cut from it, and so isn't independent of that hybrid's."}, {"for": ["3 Ge, bond to *Ge (a back bond)", "3 Ge, bond to *GeH (a dimer bond)"], "about": "Plane-wave PAW DFT on slabs in the DFT code, with no zero-point terms. A learned potential proposed the structures, r²SCAN+rVV10 converged them, and any other method is a single point on those. Where 17 saddles from the same search were set against experiments, mostly for small molecules on silicon and metals, r²SCAN+rVV10's energy from the gas was off by 0.38 eV on average (70% of their mean size), and too low in 16. Against seven measured activation energies of eliminations from silanes, halodisilanes and germanes in the gas, r²SCAN+rVV10 with zero-point terms was off by 0.18 eV on average (8%), and missed our mark on the changes between like reactions (0.28 eV off, or about 100% of their mean size). On those molecules ωB97M-V (7%) and CCSD(T) (5%) met our marks. The highest step of one atom's removal didn't predict the measured activation energies of eight whole etches of Si and SiO₂, and missed our mark. Three of those, all by halogens or their atoms, had a stage for which no path to a stable product was found, and the other five were off by 0.8 eV on average (about 80%). RPBE has no dispersion term, so can put a state that dispersion binds, as it does a large adsorbed molecule, far too high. The methods' agreement is therefore also counted without it."}], "members": [{"member": "1 Ge, bond to *Ge (a back bond)", "note": "Its own record lists a doubt.", "r²SCAN+rVV10": 1.48, "CCSD(T) on a cluster": 1.79, "HSE06-D3(BJ)": 1.63, "rev-vdW-DF2": 1.42, "RPBE": 1.53, "ωB97M-V": 1.67}, {"member": "1 Ge, bond to *Si (a back bond)", "note": "Its own record lists a doubt.", "r²SCAN+rVV10": 1.56, "CCSD(T) on a cluster": 1.9, "HSE06-D3(BJ)": 1.71, "rev-vdW-DF2": 1.52, "RPBE": 1.59, "ωB97M-V": 1.77}, {"member": "1 Ge, bond to *SiH (a dimer bond)", "note": "Its own record lists a doubt.", "r²SCAN+rVV10": 1.47, "CCSD(T) on a cluster": 1.76, "HSE06-D3(BJ)": 1.56, "rev-vdW-DF2": 1.41, "RPBE": 1.48, "ωB97M-V": 1.62}, {"member": "2 Ge, bond to *Ge (a back bond)", "note": "Its own record lists a doubt.", "r²SCAN+rVV10": 1.47, "CCSD(T) on a cluster": 1.78, "HSE06-D3(BJ)": 1.62, "rev-vdW-DF2": 1.42, "RPBE": 1.52, "ωB97M-V": 1.67}, {"member": "2 Ge, bond to *SiH (a dimer bond)", "note": "Its own record lists a doubt.", "r²SCAN+rVV10": 1.47, "CCSD(T) on a cluster": 1.76, "HSE06-D3(BJ)": 1.56, "rev-vdW-DF2": 1.41, "RPBE": 1.5, "ωB97M-V": 1.62}, {"member": "3 Ge, bond to *Ge (a back bond)", "note": "Its own record lists a doubt.", "r²SCAN+rVV10": 1.47, "HSE06-D3(BJ)": 1.63, "rev-vdW-DF2": 1.42, "RPBE": 1.52, "ωB97M-V": 1.68}, {"member": "3 Ge, bond to *GeH (a dimer bond)", "note": "Its own record lists a doubt.", "r²SCAN+rVV10": 1.37, "HSE06-D3(BJ)": 1.48, "rev-vdW-DF2": 1.3, "RPBE": 1.39, "ωB97M-V": 1.52}, {"member": "none, bond to *Si (a back bond)", "note": "Its own record lists a doubt.", "r²SCAN+rVV10": 1.56, "CCSD(T) on a cluster": 1.91, "HSE06-D3(BJ)": 1.72, "rev-vdW-DF2": 1.51, "RPBE": 1.59, "ωB97M-V": 1.79}, {"member": "none, bond to *SiH (a dimer bond)", "note": "Its own record lists a doubt.", "r²SCAN+rVV10": 1.46, "CCSD(T) on a cluster": 1.74, "HSE06-D3(BJ)": 1.55, "rev-vdW-DF2": 1.4, "RPBE": 1.48, "ωB97M-V": 1.61}], "agreement": {"margin": 0.03, "all methods but CCSD(T) on a cluster and RPBE": {"on_each_member's_sign": {"agree": 9, "disagree": 0}, "on_each_pair's_order": {"agree": 20, "disagree": 0, "too_close_to_tell": 16}}, "all methods": {"on_each_member's_sign": {"agree": 9, "disagree": 0}, "on_each_pair's_order": {"agree": 20, "disagree": 0, "too_close_to_tell": 16}}, "HSE06-D3(BJ) against r²SCAN+rVV10": {"on_each_member's_sign": {"agree": 9, "disagree": 0}, "on_each_pair's_order": {"agree": 20, "disagree": 0, "too_close_to_tell": 16}, "mean_difference": 0.128, "mean_absolute_difference_as_percent_of_the_mean_size": 8.6, "mean_absolute_difference_in_changes_between_members_as_percent_of_their_mean_size": 60.2}, "rev-vdW-DF2 against r²SCAN+rVV10": {"on_each_member's_sign": {"agree": 9, "disagree": 0}, "on_each_pair's_order": {"agree": 20, "disagree": 0, "too_close_to_tell": 16}, "mean_difference": -0.0556, "mean_absolute_difference_as_percent_of_the_mean_size": 3.8, "mean_absolute_difference_in_changes_between_members_as_percent_of_their_mean_size": 16.7}, "ωB97M-V against r²SCAN+rVV10": {"on_each_member's_sign": {"agree": 9, "disagree": 0}, "on_each_pair's_order": {"agree": 20, "disagree": 0, "too_close_to_tell": 16}, "mean_difference": 0.182, "mean_absolute_difference_as_percent_of_the_mean_size": 12.3, "mean_absolute_difference_in_changes_between_members_as_percent_of_their_mean_size": 62.0}, "RPBE against r²SCAN+rVV10": {"on_each_member's_sign": {"agree": 9, "disagree": 0}, "on_each_pair's_order": {"agree": 20, "disagree": 0, "too_close_to_tell": 16}, "mean_difference": 0.0322, "mean_absolute_difference_as_percent_of_the_mean_size": 2.2, "mean_absolute_difference_in_changes_between_members_as_percent_of_their_mean_size": 28.7}, "CCSD(T) on a cluster against r²SCAN+rVV10": {"on_each_member's_sign": {"agree": 7, "disagree": 0}, "on_each_pair's_order": {"agree": 10, "disagree": 0, "too_close_to_tell": 11}, "mean_difference": 0.31, "mean_absolute_difference_as_percent_of_the_mean_size": 20.7, "mean_absolute_difference_in_changes_between_members_as_percent_of_their_mean_size": 67.3}}}, {"quantity": "the largest rise on the whole way from the reactants to the products, any desorption included, in eV", "methods_and_checks": [{"for": ["1 Ge, bond to *Ge (a back bond)", "1 Ge, bond to *Si (a back bond)", "1 Ge, bond to *SiH (a dimer bond)", "2 Ge, bond to *Ge (a back bond)", "2 Ge, bond to *SiH (a dimer bond)", "none, bond to *Si (a back bond)", "none, bond to *SiH (a dimer bond)"], "about": "Plane-wave PAW DFT on slabs in the DFT code, with no zero-point terms. A learned potential proposed the structures, r²SCAN+rVV10 converged them, and any other method is a single point on those. Where 17 saddles from the same search were set against experiments, mostly for small molecules on silicon and metals, r²SCAN+rVV10's energy from the gas was off by 0.38 eV on average (70% of their mean size), and too low in 16. Against seven measured activation energies of eliminations from silanes, halodisilanes and germanes in the gas, r²SCAN+rVV10 with zero-point terms was off by 0.18 eV on average (8%), and missed our mark on the changes between like reactions (0.28 eV off, or about 100% of their mean size). On those molecules ωB97M-V (7%) and CCSD(T) (5%) met our marks. The highest step of one atom's removal didn't predict the measured activation energies of eight whole etches of Si and SiO₂, and missed our mark. Three of those, all by halogens or their atoms, had a stage for which no path to a stable product was found, and the other five were off by 0.8 eV on average (about 80%). RPBE has no dispersion term, so can put a state that dispersion binds, as it does a large adsorbed molecule, far too high. The methods' agreement is therefore also counted without it. A value “on a cluster” is a hybrid's on the slab, corrected to the named method on a cluster that is cut from it, and so isn't independent of that hybrid's."}, {"for": ["3 Ge, bond to *Ge (a back bond)", "3 Ge, bond to *GeH (a dimer bond)"], "about": "Plane-wave PAW DFT on slabs in the DFT code, with no zero-point terms. A learned potential proposed the structures, r²SCAN+rVV10 converged them, and any other method is a single point on those. Where 17 saddles from the same search were set against experiments, mostly for small molecules on silicon and metals, r²SCAN+rVV10's energy from the gas was off by 0.38 eV on average (70% of their mean size), and too low in 16. Against seven measured activation energies of eliminations from silanes, halodisilanes and germanes in the gas, r²SCAN+rVV10 with zero-point terms was off by 0.18 eV on average (8%), and missed our mark on the changes between like reactions (0.28 eV off, or about 100% of their mean size). On those molecules ωB97M-V (7%) and CCSD(T) (5%) met our marks. The highest step of one atom's removal didn't predict the measured activation energies of eight whole etches of Si and SiO₂, and missed our mark. Three of those, all by halogens or their atoms, had a stage for which no path to a stable product was found, and the other five were off by 0.8 eV on average (about 80%). RPBE has no dispersion term, so can put a state that dispersion binds, as it does a large adsorbed molecule, far too high. The methods' agreement is therefore also counted without it."}], "members": [{"member": "1 Ge, bond to *Ge (a back bond)", "note": "Its own record lists a doubt.", "r²SCAN+rVV10": 1.48, "CCSD(T) on a cluster": 1.79, "HSE06-D3(BJ)": 1.63, "rev-vdW-DF2": 1.42, "RPBE": 1.53, "ωB97M-V": 1.67}, {"member": "1 Ge, bond to *Si (a back bond)", "note": "Its own record lists a doubt.", "r²SCAN+rVV10": 1.56, "CCSD(T) on a cluster": 1.9, "HSE06-D3(BJ)": 1.71, "rev-vdW-DF2": 1.52, "RPBE": 1.59, "ωB97M-V": 1.77}, {"member": "1 Ge, bond to *SiH (a dimer bond)", "note": "Its own record lists a doubt.", "r²SCAN+rVV10": 1.47, "CCSD(T) on a cluster": 1.76, "HSE06-D3(BJ)": 1.56, "rev-vdW-DF2": 1.41, "RPBE": 1.48, "ωB97M-V": 1.62}, {"member": "2 Ge, bond to *Ge (a back bond)", "note": "Its own record lists a doubt.", "r²SCAN+rVV10": 1.47, "CCSD(T) on a cluster": 1.78, "HSE06-D3(BJ)": 1.62, "rev-vdW-DF2": 1.42, "RPBE": 1.52, "ωB97M-V": 1.67}, {"member": "2 Ge, bond to *SiH (a dimer bond)", "note": "Its own record lists a doubt.", "r²SCAN+rVV10": 1.47, "CCSD(T) on a cluster": 1.76, "HSE06-D3(BJ)": 1.56, "rev-vdW-DF2": 1.41, "RPBE": 1.5, "ωB97M-V": 1.62}, {"member": "3 Ge, bond to *Ge (a back bond)", "note": "Its own record lists a doubt.", "r²SCAN+rVV10": 1.47, "HSE06-D3(BJ)": 1.63, "rev-vdW-DF2": 1.42, "RPBE": 1.52, "ωB97M-V": 1.68}, {"member": "3 Ge, bond to *GeH (a dimer bond)", "note": "Its own record lists a doubt.", "r²SCAN+rVV10": 1.37, "HSE06-D3(BJ)": 1.48, "rev-vdW-DF2": 1.3, "RPBE": 1.39, "ωB97M-V": 1.52}, {"member": "none, bond to *Si (a back bond)", "note": "Its own record lists a doubt.", "r²SCAN+rVV10": 1.56, "CCSD(T) on a cluster": 1.91, "HSE06-D3(BJ)": 1.72, "rev-vdW-DF2": 1.51, "RPBE": 1.59, "ωB97M-V": 1.79}, {"member": "none, bond to *SiH (a dimer bond)", "note": "Its own record lists a doubt.", "r²SCAN+rVV10": 1.46, "CCSD(T) on a cluster": 1.74, "HSE06-D3(BJ)": 1.55, "rev-vdW-DF2": 1.4, "RPBE": 1.48, "ωB97M-V": 1.61}], "agreement": {"margin": 0.03, "all methods but CCSD(T) on a cluster and RPBE": {"on_each_member's_sign": {"agree": 9, "disagree": 0}, "on_each_pair's_order": {"agree": 20, "disagree": 0, "too_close_to_tell": 16}}, "all methods": {"on_each_member's_sign": {"agree": 9, "disagree": 0}, "on_each_pair's_order": {"agree": 20, "disagree": 0, "too_close_to_tell": 16}}, "HSE06-D3(BJ) against r²SCAN+rVV10": {"on_each_member's_sign": {"agree": 9, "disagree": 0}, "on_each_pair's_order": {"agree": 20, "disagree": 0, "too_close_to_tell": 16}, "mean_difference": 0.128, "mean_absolute_difference_as_percent_of_the_mean_size": 8.6, "mean_absolute_difference_in_changes_between_members_as_percent_of_their_mean_size": 60.2}, "rev-vdW-DF2 against r²SCAN+rVV10": {"on_each_member's_sign": {"agree": 9, "disagree": 0}, "on_each_pair's_order": {"agree": 20, "disagree": 0, "too_close_to_tell": 16}, "mean_difference": -0.0556, "mean_absolute_difference_as_percent_of_the_mean_size": 3.8, "mean_absolute_difference_in_changes_between_members_as_percent_of_their_mean_size": 16.7}, "ωB97M-V against r²SCAN+rVV10": {"on_each_member's_sign": {"agree": 9, "disagree": 0}, "on_each_pair's_order": {"agree": 20, "disagree": 0, "too_close_to_tell": 16}, "mean_difference": 0.182, "mean_absolute_difference_as_percent_of_the_mean_size": 12.3, "mean_absolute_difference_in_changes_between_members_as_percent_of_their_mean_size": 62.0}, "RPBE against r²SCAN+rVV10": {"on_each_member's_sign": {"agree": 9, "disagree": 0}, "on_each_pair's_order": {"agree": 20, "disagree": 0, "too_close_to_tell": 16}, "mean_difference": 0.0322, "mean_absolute_difference_as_percent_of_the_mean_size": 2.2, "mean_absolute_difference_in_changes_between_members_as_percent_of_their_mean_size": 28.7}, "CCSD(T) on a cluster against r²SCAN+rVV10": {"on_each_member's_sign": {"agree": 7, "disagree": 0}, "on_each_pair's_order": {"agree": 10, "disagree": 0, "too_close_to_tell": 11}, "mean_difference": 0.31, "mean_absolute_difference_as_percent_of_the_mean_size": 20.7, "mean_absolute_difference_in_changes_between_members_as_percent_of_their_mean_size": 67.3}}}, {"quantity": "the saddle's energy from the gas, in eV", "methods_and_checks": [{"for": ["1 Ge, bond to *Ge (a back bond)", "1 Ge, bond to *Si (a back bond)", "1 Ge, bond to *SiH (a dimer bond)", "2 Ge, bond to *Ge (a back bond)", "2 Ge, bond to *SiH (a dimer bond)", "none, bond to *Si (a back bond)", "none, bond to *SiH (a dimer bond)"], "about": "Plane-wave PAW DFT on slabs in the DFT code, with no zero-point terms. A learned potential proposed the structures, r²SCAN+rVV10 converged them, and any other method is a single point on those. Where 17 saddles from the same search were set against experiments, mostly for small molecules on silicon and metals, r²SCAN+rVV10's energy from the gas was off by 0.38 eV on average (70% of their mean size), and too low in 16. Against seven measured activation energies of eliminations from silanes, halodisilanes and germanes in the gas, r²SCAN+rVV10 with zero-point terms was off by 0.18 eV on average (8%), and missed our mark on the changes between like reactions (0.28 eV off, or about 100% of their mean size). On those molecules ωB97M-V (7%) and CCSD(T) (5%) met our marks. The highest step of one atom's removal didn't predict the measured activation energies of eight whole etches of Si and SiO₂, and missed our mark. Three of those, all by halogens or their atoms, had a stage for which no path to a stable product was found, and the other five were off by 0.8 eV on average (about 80%). RPBE has no dispersion term, so can put a state that dispersion binds, as it does a large adsorbed molecule, far too high. The methods' agreement is therefore also counted without it. A value “on a cluster” is a hybrid's on the slab, corrected to the named method on a cluster that is cut from it, and so isn't independent of that hybrid's."}, {"for": ["3 Ge, bond to *Ge (a back bond)", "3 Ge, bond to *GeH (a dimer bond)"], "about": "Plane-wave PAW DFT on slabs in the DFT code, with no zero-point terms. A learned potential proposed the structures, r²SCAN+rVV10 converged them, and any other method is a single point on those. Where 17 saddles from the same search were set against experiments, mostly for small molecules on silicon and metals, r²SCAN+rVV10's energy from the gas was off by 0.38 eV on average (70% of their mean size), and too low in 16. Against seven measured activation energies of eliminations from silanes, halodisilanes and germanes in the gas, r²SCAN+rVV10 with zero-point terms was off by 0.18 eV on average (8%), and missed our mark on the changes between like reactions (0.28 eV off, or about 100% of their mean size). On those molecules ωB97M-V (7%) and CCSD(T) (5%) met our marks. The highest step of one atom's removal didn't predict the measured activation energies of eight whole etches of Si and SiO₂, and missed our mark. Three of those, all by halogens or their atoms, had a stage for which no path to a stable product was found, and the other five were off by 0.8 eV on average (about 80%). RPBE has no dispersion term, so can put a state that dispersion binds, as it does a large adsorbed molecule, far too high. The methods' agreement is therefore also counted without it."}], "members": [{"member": "1 Ge, bond to *Ge (a back bond)", "note": "Its own record lists a doubt.", "r²SCAN+rVV10": 1.1, "CCSD(T) on a cluster": 1.46, "HSE06-D3(BJ)": 1.31, "rev-vdW-DF2": 1.1, "RPBE": 1.46, "ωB97M-V": 1.31}, {"member": "1 Ge, bond to *Si (a back bond)", "note": "Its own record lists a doubt.", "r²SCAN+rVV10": 1.18, "CCSD(T) on a cluster": 1.56, "HSE06-D3(BJ)": 1.39, "rev-vdW-DF2": 1.18, "RPBE": 1.52, "ωB97M-V": 1.4}, {"member": "1 Ge, bond to *SiH (a dimer bond)", "note": "Its own record lists a doubt.", "r²SCAN+rVV10": 1.09, "CCSD(T) on a cluster": 1.41, "HSE06-D3(BJ)": 1.23, "rev-vdW-DF2": 1.07, "RPBE": 1.42, "ωB97M-V": 1.25}, {"member": "2 Ge, bond to *Ge (a back bond)", "note": "Its own record lists a doubt.", "r²SCAN+rVV10": 1.1, "CCSD(T) on a cluster": 1.45, "HSE06-D3(BJ)": 1.31, "rev-vdW-DF2": 1.09, "RPBE": 1.46, "ωB97M-V": 1.3}, {"member": "2 Ge, bond to *SiH (a dimer bond)", "note": "Its own record lists a doubt.", "r²SCAN+rVV10": 1.1, "CCSD(T) on a cluster": 1.42, "HSE06-D3(BJ)": 1.24, "rev-vdW-DF2": 1.09, "RPBE": 1.43, "ωB97M-V": 1.26}, {"member": "3 Ge, bond to *Ge (a back bond)", "note": "Its own record lists a doubt.", "r²SCAN+rVV10": 1.1, "HSE06-D3(BJ)": 1.31, "rev-vdW-DF2": 1.09, "RPBE": 1.46, "ωB97M-V": 1.32}, {"member": "3 Ge, bond to *GeH (a dimer bond)", "note": "Its own record lists a doubt.", "r²SCAN+rVV10": 1.0, "HSE06-D3(BJ)": 1.17, "rev-vdW-DF2": 0.98, "RPBE": 1.33, "ωB97M-V": 1.16}, {"member": "none, bond to *Si (a back bond)", "note": "Its own record lists a doubt.", "r²SCAN+rVV10": 1.17, "CCSD(T) on a cluster": 1.57, "HSE06-D3(BJ)": 1.39, "rev-vdW-DF2": 1.17, "RPBE": 1.53, "ωB97M-V": 1.41}, {"member": "none, bond to *SiH (a dimer bond)", "note": "Its own record lists a doubt.", "r²SCAN+rVV10": 1.08, "CCSD(T) on a cluster": 1.39, "HSE06-D3(BJ)": 1.22, "rev-vdW-DF2": 1.06, "RPBE": 1.42, "ωB97M-V": 1.23}], "agreement": {"margin": 0.03, "all methods but CCSD(T) on a cluster and RPBE": {"on_each_member's_sign": {"agree": 9, "disagree": 0}, "on_each_pair's_order": {"agree": 20, "disagree": 0, "too_close_to_tell": 16}}, "all methods": {"on_each_member's_sign": {"agree": 9, "disagree": 0}, "on_each_pair's_order": {"agree": 20, "disagree": 0, "too_close_to_tell": 16}}, "HSE06-D3(BJ) against r²SCAN+rVV10": {"on_each_member's_sign": {"agree": 9, "disagree": 0}, "on_each_pair's_order": {"agree": 20, "disagree": 0, "too_close_to_tell": 16}, "mean_difference": 0.183, "mean_absolute_difference_as_percent_of_the_mean_size": 16.6, "mean_absolute_difference_in_changes_between_members_as_percent_of_their_mean_size": 70.3}, "rev-vdW-DF2 against r²SCAN+rVV10": {"on_each_member's_sign": {"agree": 9, "disagree": 0}, "on_each_pair's_order": {"agree": 20, "disagree": 0, "too_close_to_tell": 16}, "mean_difference": -0.01, "mean_absolute_difference_as_percent_of_the_mean_size": 0.9, "mean_absolute_difference_in_changes_between_members_as_percent_of_their_mean_size": 17.8}, "ωB97M-V against r²SCAN+rVV10": {"on_each_member's_sign": {"agree": 9, "disagree": 0}, "on_each_pair's_order": {"agree": 20, "disagree": 0, "too_close_to_tell": 16}, "mean_difference": 0.191, "mean_absolute_difference_as_percent_of_the_mean_size": 17.3, "mean_absolute_difference_in_changes_between_members_as_percent_of_their_mean_size": 70.3}, "RPBE against r²SCAN+rVV10": {"on_each_member's_sign": {"agree": 9, "disagree": 0}, "on_each_pair's_order": {"agree": 20, "disagree": 0, "too_close_to_tell": 16}, "mean_difference": 0.346, "mean_absolute_difference_as_percent_of_the_mean_size": 31.4, "mean_absolute_difference_in_changes_between_members_as_percent_of_their_mean_size": 28.7}, "CCSD(T) on a cluster against r²SCAN+rVV10": {"on_each_member's_sign": {"agree": 7, "disagree": 0}, "on_each_pair's_order": {"agree": 10, "disagree": 0, "too_close_to_tell": 11}, "mean_difference": 0.349, "mean_absolute_difference_as_percent_of_the_mean_size": 31.2, "mean_absolute_difference_in_changes_between_members_as_percent_of_their_mean_size": 93.5}}}, {"quantity": "the adsorption energy, in eV", "methods_and_checks": [{"for": ["1 Ge, bond to *Ge (a back bond)", "1 Ge, bond to *Si (a back bond)", "1 Ge, bond to *SiH (a dimer bond)", "2 Ge, bond to *Ge (a back bond)", "2 Ge, bond to *SiH (a dimer bond)", "none, bond to *Si (a back bond)", "none, bond to *SiH (a dimer bond)"], "about": "Plane-wave PAW DFT on slabs in the DFT code, with no zero-point terms. A learned potential proposed the structures, r²SCAN+rVV10 converged them, and any other method is a single point on those. Where 17 saddles from the same search were set against experiments, mostly for small molecules on silicon and metals, r²SCAN+rVV10's energy from the gas was off by 0.38 eV on average (70% of their mean size), and too low in 16. Against seven measured activation energies of eliminations from silanes, halodisilanes and germanes in the gas, r²SCAN+rVV10 with zero-point terms was off by 0.18 eV on average (8%), and missed our mark on the changes between like reactions (0.28 eV off, or about 100% of their mean size). On those molecules ωB97M-V (7%) and CCSD(T) (5%) met our marks. The highest step of one atom's removal didn't predict the measured activation energies of eight whole etches of Si and SiO₂, and missed our mark. Three of those, all by halogens or their atoms, had a stage for which no path to a stable product was found, and the other five were off by 0.8 eV on average (about 80%). RPBE has no dispersion term, so can put a state that dispersion binds, as it does a large adsorbed molecule, far too high. The methods' agreement is therefore also counted without it. A value “on a cluster” is a hybrid's on the slab, corrected to the named method on a cluster that is cut from it, and so isn't independent of that hybrid's."}, {"for": ["3 Ge, bond to *Ge (a back bond)", "3 Ge, bond to *GeH (a dimer bond)"], "about": "Plane-wave PAW DFT on slabs in the DFT code, with no zero-point terms. A learned potential proposed the structures, r²SCAN+rVV10 converged them, and any other method is a single point on those. Where 17 saddles from the same search were set against experiments, mostly for small molecules on silicon and metals, r²SCAN+rVV10's energy from the gas was off by 0.38 eV on average (70% of their mean size), and too low in 16. Against seven measured activation energies of eliminations from silanes, halodisilanes and germanes in the gas, r²SCAN+rVV10 with zero-point terms was off by 0.18 eV on average (8%), and missed our mark on the changes between like reactions (0.28 eV off, or about 100% of their mean size). On those molecules ωB97M-V (7%) and CCSD(T) (5%) met our marks. The highest step of one atom's removal didn't predict the measured activation energies of eight whole etches of Si and SiO₂, and missed our mark. Three of those, all by halogens or their atoms, had a stage for which no path to a stable product was found, and the other five were off by 0.8 eV on average (about 80%). RPBE has no dispersion term, so can put a state that dispersion binds, as it does a large adsorbed molecule, far too high. The methods' agreement is therefore also counted without it."}], "members": [{"member": "1 Ge, bond to *Ge (a back bond)", "note": "Its own record lists a doubt.", "r²SCAN+rVV10": -0.38, "CCSD(T) on a cluster": -0.33, "HSE06-D3(BJ)": -0.32, "rev-vdW-DF2": -0.33, "RPBE": -0.07, "ωB97M-V": -0.37}, {"member": "1 Ge, bond to *Si (a back bond)", "note": "Its own record lists a doubt.", "r²SCAN+rVV10": -0.38, "CCSD(T) on a cluster": -0.34, "HSE06-D3(BJ)": -0.32, "rev-vdW-DF2": -0.34, "RPBE": -0.06, "ωB97M-V": -0.37}, {"member": "1 Ge, bond to *SiH (a dimer bond)", "note": "Its own record lists a doubt.", "r²SCAN+rVV10": -0.38, "CCSD(T) on a cluster": -0.35, "HSE06-D3(BJ)": -0.32, "rev-vdW-DF2": -0.34, "RPBE": -0.06, "ωB97M-V": -0.37}, {"member": "2 Ge, bond to *Ge (a back bond)", "note": "Its own record lists a doubt.", "r²SCAN+rVV10": -0.37, "CCSD(T) on a cluster": -0.33, "HSE06-D3(BJ)": -0.32, "rev-vdW-DF2": -0.33, "RPBE": -0.07, "ωB97M-V": -0.36}, {"member": "2 Ge, bond to *SiH (a dimer bond)", "note": "Its own record lists a doubt.", "r²SCAN+rVV10": -0.37, "CCSD(T) on a cluster": -0.34, "HSE06-D3(BJ)": -0.32, "rev-vdW-DF2": -0.33, "RPBE": -0.07, "ωB97M-V": -0.36}, {"member": "3 Ge, bond to *Ge (a back bond)", "note": "Its own record lists a doubt.", "r²SCAN+rVV10": -0.37, "HSE06-D3(BJ)": -0.31, "rev-vdW-DF2": -0.32, "RPBE": -0.06, "ωB97M-V": -0.36}, {"member": "3 Ge, bond to *GeH (a dimer bond)", "note": "Its own record lists a doubt.", "r²SCAN+rVV10": -0.37, "HSE06-D3(BJ)": -0.31, "rev-vdW-DF2": -0.32, "RPBE": -0.06, "ωB97M-V": -0.36}, {"member": "none, bond to *Si (a back bond)", "note": "Its own record lists a doubt.", "r²SCAN+rVV10": -0.39, "CCSD(T) on a cluster": -0.34, "HSE06-D3(BJ)": -0.33, "rev-vdW-DF2": -0.34, "RPBE": -0.07, "ωB97M-V": -0.38}, {"member": "none, bond to *SiH (a dimer bond)", "note": "Its own record lists a doubt.", "r²SCAN+rVV10": -0.39, "CCSD(T) on a cluster": -0.35, "HSE06-D3(BJ)": -0.33, "rev-vdW-DF2": -0.34, "RPBE": -0.07, "ωB97M-V": -0.38}], "agreement": {"margin": 0.03, "all methods but CCSD(T) on a cluster and RPBE": {"on_each_member's_sign": {"agree": 9, "disagree": 0}, "on_each_pair's_order": {"agree": 0, "disagree": 0, "too_close_to_tell": 36}}, "all methods": {"on_each_member's_sign": {"agree": 9, "disagree": 0}, "on_each_pair's_order": {"agree": 0, "disagree": 0, "too_close_to_tell": 36}}, "HSE06-D3(BJ) against r²SCAN+rVV10": {"on_each_member's_sign": {"agree": 9, "disagree": 0}, "on_each_pair's_order": {"agree": 0, "disagree": 0, "too_close_to_tell": 36}, "mean_difference": 0.0578, "mean_absolute_difference_as_percent_of_the_mean_size": 15.3, "mean_absolute_difference_in_changes_between_members_as_percent_of_their_mean_size": null}, "rev-vdW-DF2 against r²SCAN+rVV10": {"on_each_member's_sign": {"agree": 9, "disagree": 0}, "on_each_pair's_order": {"agree": 0, "disagree": 0, "too_close_to_tell": 36}, "mean_difference": 0.0456, "mean_absolute_difference_as_percent_of_the_mean_size": 12.1, "mean_absolute_difference_in_changes_between_members_as_percent_of_their_mean_size": null}, "ωB97M-V against r²SCAN+rVV10": {"on_each_member's_sign": {"agree": 9, "disagree": 0}, "on_each_pair's_order": {"agree": 0, "disagree": 0, "too_close_to_tell": 36}, "mean_difference": 0.01, "mean_absolute_difference_as_percent_of_the_mean_size": 2.6, "mean_absolute_difference_in_changes_between_members_as_percent_of_their_mean_size": null}, "RPBE against r²SCAN+rVV10": {"on_each_member's_sign": {"agree": 9, "disagree": 0}, "on_each_pair's_order": {"agree": 0, "disagree": 0, "too_close_to_tell": 36}, "mean_difference": 0.312, "mean_absolute_difference_as_percent_of_the_mean_size": 82.6, "mean_absolute_difference_in_changes_between_members_as_percent_of_their_mean_size": null}, "CCSD(T) on a cluster against r²SCAN+rVV10": {"on_each_member's_sign": {"agree": 7, "disagree": 0}, "on_each_pair's_order": {"agree": 0, "disagree": 0, "too_close_to_tell": 21}, "mean_difference": 0.04, "mean_absolute_difference_as_percent_of_the_mean_size": 10.5, "mean_absolute_difference_in_changes_between_members_as_percent_of_their_mean_size": null}}}, {"quantity": "the reaction energy, in eV", "methods_and_checks": [{"for": ["1 Ge, bond to *Ge (a back bond)", "1 Ge, bond to *Si (a back bond)", "1 Ge, bond to *SiH (a dimer bond)", "2 Ge, bond to *Ge (a back bond)", "2 Ge, bond to *SiH (a dimer bond)", "none, bond to *Si (a back bond)", "none, bond to *SiH (a dimer bond)"], "about": "Plane-wave PAW DFT on slabs in the DFT code, with no zero-point terms. A learned potential proposed the structures, r²SCAN+rVV10 converged them, and any other method is a single point on those. Where 17 saddles from the same search were set against experiments, mostly for small molecules on silicon and metals, r²SCAN+rVV10's energy from the gas was off by 0.38 eV on average (70% of their mean size), and too low in 16. Against seven measured activation energies of eliminations from silanes, halodisilanes and germanes in the gas, r²SCAN+rVV10 with zero-point terms was off by 0.18 eV on average (8%), and missed our mark on the changes between like reactions (0.28 eV off, or about 100% of their mean size). On those molecules ωB97M-V (7%) and CCSD(T) (5%) met our marks. The highest step of one atom's removal didn't predict the measured activation energies of eight whole etches of Si and SiO₂, and missed our mark. Three of those, all by halogens or their atoms, had a stage for which no path to a stable product was found, and the other five were off by 0.8 eV on average (about 80%). RPBE has no dispersion term, so can put a state that dispersion binds, as it does a large adsorbed molecule, far too high. The methods' agreement is therefore also counted without it. A value “on a cluster” is a hybrid's on the slab, corrected to the named method on a cluster that is cut from it, and so isn't independent of that hybrid's."}, {"for": ["3 Ge, bond to *Ge (a back bond)", "3 Ge, bond to *GeH (a dimer bond)"], "about": "Plane-wave PAW DFT on slabs in the DFT code, with no zero-point terms. A learned potential proposed the structures, r²SCAN+rVV10 converged them, and any other method is a single point on those. Where 17 saddles from the same search were set against experiments, mostly for small molecules on silicon and metals, r²SCAN+rVV10's energy from the gas was off by 0.38 eV on average (70% of their mean size), and too low in 16. Against seven measured activation energies of eliminations from silanes, halodisilanes and germanes in the gas, r²SCAN+rVV10 with zero-point terms was off by 0.18 eV on average (8%), and missed our mark on the changes between like reactions (0.28 eV off, or about 100% of their mean size). On those molecules ωB97M-V (7%) and CCSD(T) (5%) met our marks. The highest step of one atom's removal didn't predict the measured activation energies of eight whole etches of Si and SiO₂, and missed our mark. Three of those, all by halogens or their atoms, had a stage for which no path to a stable product was found, and the other five were off by 0.8 eV on average (about 80%). RPBE has no dispersion term, so can put a state that dispersion binds, as it does a large adsorbed molecule, far too high. The methods' agreement is therefore also counted without it."}], "members": [{"member": "1 Ge, bond to *Ge (a back bond)", "note": "Its own record lists a doubt.", "r²SCAN+rVV10": -0.72, "CCSD(T) on a cluster": -0.61, "HSE06-D3(BJ)": -0.5, "rev-vdW-DF2": -0.58, "RPBE": -0.19, "ωB97M-V": -0.7}, {"member": "1 Ge, bond to *Si (a back bond)", "note": "Its own record lists a doubt.", "r²SCAN+rVV10": -0.9, "CCSD(T) on a cluster": -0.81, "HSE06-D3(BJ)": -0.67, "rev-vdW-DF2": -0.78, "RPBE": -0.38, "ωB97M-V": -0.92}, {"member": "1 Ge, bond to *SiH (a dimer bond)", "note": "Its own record lists a doubt.", "r²SCAN+rVV10": -1.59, "CCSD(T) on a cluster": -1.57, "HSE06-D3(BJ)": -1.38, "rev-vdW-DF2": -1.43, "RPBE": -0.97, "ωB97M-V": -1.64}, {"member": "2 Ge, bond to *Ge (a back bond)", "note": "Its own record lists a doubt.", "r²SCAN+rVV10": -0.76, "CCSD(T) on a cluster": -0.64, "HSE06-D3(BJ)": -0.53, "rev-vdW-DF2": -0.63, "RPBE": -0.24, "ωB97M-V": -0.73}, {"member": "2 Ge, bond to *SiH (a dimer bond)", "note": "Its own record lists a doubt.", "r²SCAN+rVV10": -1.59, "CCSD(T) on a cluster": -1.57, "HSE06-D3(BJ)": -1.39, "rev-vdW-DF2": -1.43, "RPBE": -0.97, "ωB97M-V": -1.65}, {"member": "3 Ge, bond to *Ge (a back bond)", "note": "Its own record lists a doubt.", "r²SCAN+rVV10": -0.76, "HSE06-D3(BJ)": -0.53, "rev-vdW-DF2": -0.63, "RPBE": -0.24, "ωB97M-V": -0.73}, {"member": "3 Ge, bond to *GeH (a dimer bond)", "note": "Its own record lists a doubt.", "r²SCAN+rVV10": -1.45, "HSE06-D3(BJ)": -1.25, "rev-vdW-DF2": -1.28, "RPBE": -0.83, "ωB97M-V": -1.48}, {"member": "none, bond to *Si (a back bond)", "note": "Its own record lists a doubt.", "r²SCAN+rVV10": -0.87, "CCSD(T) on a cluster": -0.79, "HSE06-D3(BJ)": -0.64, "rev-vdW-DF2": -0.74, "RPBE": -0.33, "ωB97M-V": -0.89}, {"member": "none, bond to *SiH (a dimer bond)", "note": "Its own record lists a doubt.", "r²SCAN+rVV10": -1.59, "CCSD(T) on a cluster": -1.57, "HSE06-D3(BJ)": -1.38, "rev-vdW-DF2": -1.43, "RPBE": -0.97, "ωB97M-V": -1.64}], "agreement": {"margin": 0.03, "all methods but CCSD(T) on a cluster and RPBE": {"on_each_member's_sign": {"agree": 9, "disagree": 0}, "on_each_pair's_order": {"agree": 29, "disagree": 0, "too_close_to_tell": 7}}, "all methods": {"on_each_member's_sign": {"agree": 9, "disagree": 0}, "on_each_pair's_order": {"agree": 29, "disagree": 0, "too_close_to_tell": 7}}, "HSE06-D3(BJ) against r²SCAN+rVV10": {"on_each_member's_sign": {"agree": 9, "disagree": 0}, "on_each_pair's_order": {"agree": 29, "disagree": 0, "too_close_to_tell": 7}, "mean_difference": 0.218, "mean_absolute_difference_as_percent_of_the_mean_size": 19.2, "mean_absolute_difference_in_changes_between_members_as_percent_of_their_mean_size": 3.3}, "rev-vdW-DF2 against r²SCAN+rVV10": {"on_each_member's_sign": {"agree": 9, "disagree": 0}, "on_each_pair's_order": {"agree": 31, "disagree": 0, "too_close_to_tell": 5}, "mean_difference": 0.144, "mean_absolute_difference_as_percent_of_the_mean_size": 12.7, "mean_absolute_difference_in_changes_between_members_as_percent_of_their_mean_size": 4.6}, "ωB97M-V against r²SCAN+rVV10": {"on_each_member's_sign": {"agree": 9, "disagree": 0}, "on_each_pair's_order": {"agree": 29, "disagree": 0, "too_close_to_tell": 7}, "mean_difference": -0.0167, "mean_absolute_difference_as_percent_of_the_mean_size": 3.0, "mean_absolute_difference_in_changes_between_members_as_percent_of_their_mean_size": 9.1}, "RPBE against r²SCAN+rVV10": {"on_each_member's_sign": {"agree": 9, "disagree": 0}, "on_each_pair's_order": {"agree": 31, "disagree": 0, "too_close_to_tell": 5}, "mean_difference": 0.568, "mean_absolute_difference_as_percent_of_the_mean_size": 50.0, "mean_absolute_difference_in_changes_between_members_as_percent_of_their_mean_size": 12.1}, "CCSD(T) on a cluster against r²SCAN+rVV10": {"on_each_member's_sign": {"agree": 7, "disagree": 0}, "on_each_pair's_order": {"agree": 16, "disagree": 0, "too_close_to_tell": 5}, "mean_difference": 0.0657, "mean_absolute_difference_as_percent_of_the_mean_size": 5.7, "mean_absolute_difference_in_changes_between_members_as_percent_of_their_mean_size": 11.0}}}]}